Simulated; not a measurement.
{"formula": "Ce2AuP2O", "space_group": "P-1", "property": "dielectric response", "method": {"name": "PBEsol+U (U = 4 eV on Ce) perturbation theory, at 0 K", "program": "dft", "known_error": "In our tests of PBEsol on magnetic insulators, nearly all with a U, the electronic permittivity was typically 17% above the measured one (17 crystals, whose mean errors ran from 5 to 40%), and the static one typically 15% off, mostly too high, and at worst by about 43% (19, many measured at room temperature)."}, "notes": ["The values leave out spin–orbit coupling.", "The remaining notes are on the crystal's structure and ground state.", "r²SCAN leaves the 4f electron of trivalent Ce at the Fermi level, which can make an insulator a metal. A partly filled 4f shell has several states in r²SCAN, and a calculation can end in one that is up to 0.1 eV per atom above the lowest.", "Beside the open 4f shell of trivalent Ce, Eu or Yb, the gap in r²SCAN usually opens at the 4f levels, and was 4 to 8 times too narrow in our tests on five oxides.", "r²SCAN can choose the wrong magnetic order, or give one to a crystal that really has none."], "caution": "The crystal's structure or ground state is in some doubt; see the notes after the results.", "values": {"static_permittivity": null, "electronic_permittivity": null, "ionic_permittivity": null, "refractive_index": null, "principal_refractive_indices": null, "birefringence": null, "reflectance_below_the_gap": null, "electronic_polarisability_Å3_per_formula_unit": null, "static_permittivity_tensor": null, "electronic_permittivity_tensor": null, "born_charges_e": null, "infrared_active_frequencies_cm-1": null, "permittivity_that_each_adds": null, "other_optical_frequencies_cm-1": null, "highest_polar_longitudinal_frequency_cm-1": null}, "structure": {"cell": {"a": 4.242, "b": 7.897, "c": 7.942, "alpha": 77.72, "beta": 75.15, "gamma": 75.28}, "sites": [["Ce", "2i", 0.1356, 0.1863, 0.0464], ["Ce", "2i", 0.1827, 0.7654, 0.3848], ["Au", "2i", 0.404, 0.3724, 0.2949], ["P", "2i", 0.1519, 0.4745, 0.7332], ["P", "2i", 0.4265, 0.954, 0.6429], ["O", "2i", 0.274, 0.8718, 0.0764]], "relaxed_in": "r²SCAN", "starting_structure": "a measured one from the Crystallography Open Database"}, "ground_state": {"method": "r²SCAN", "program": "dft", "energy_above_hull_meV_per_atom": 0, "magnetic_order": "ferromagnetic", "kind_of_order_is_decided_in_this_method": false}, "notes_on_the_results": {"notes": ["No permittivity is given. In r²SCAN the gap is under 0.3 eV, so the crystal was relaxed again in PBEsol+U, with a U of 4 eV on Ce. These results are for that crystal, and the structure that is given is the one from which it began. The new cell is 2.1% smaller. In PBEsol+U the crystal has no gap, so it screens a steady field completely.", "The remaining notes are on the crystal's structure and ground state.", "The crystal's relaxation began in space group C2/m with 12 atoms in the primitive cell, and didn't keep that symmetry.", "The magnetic order is undecided, since an order that lay near or below parallel spins in rougher runs has no final run on this structure."]}, "run_times": {"this_property": ["r²SCAN+U single point, with its SCF unconverged (24 atoms, 3×3×3 k-mesh, spin-polarised): 14 min on 16 vCPUs (Intel Xeon).", "r²SCAN+U single point, 6 runs (24 atoms, spin-polarised): from 17 s (12 k-points, light settings) to 14 min (96 k-points) on 16 vCPUs, summing to 45 min.", "r²SCAN+U search for the lowest filling of the orbitals, 2 runs (24 atoms, 8 k-points, spin-polarised, light settings): 4.1 to 25 min each on 4 vCPUs (Intel Xeon).", "r²SCAN+U relaxation (24 atoms, 48 k-points, spin-polarised, 8 steps): 8.3 min on 16 vCPUs (AMD EPYC).", "PBEsol+U single point, with its SCF unconverged (24 atoms, 3×3×3 k-mesh, spin-polarised): 6.0 min on 16 vCPUs (AMD EPYC).", "PBEsol+U single point, 4 runs (spin-polarised): from 1.7 min (24 atoms, 3×3×3 k-mesh) to 19 min (24 atoms, 210 k-points) on 16 vCPUs, summing to 38 min.", "PBEsol+U single point, 2 runs (24 atoms, 12 k-points, spin-polarised, light settings): 2.1 to 2.2 min each on 4 vCPUs (Intel Xeon).", "PBEsol+U search for the lowest filling of the orbitals (24 atoms, 8 k-points, spin-polarised, light settings): 9.2 min on 16 vCPUs (Intel Xeon).", "PBEsol+U search for the lowest filling of the orbitals (24 atoms, 8 k-points, spin-polarised, light settings): 2.7 min on 4 vCPUs (Intel Xeon).", "PBEsol+U relaxation, with its SCF unconverged (24 atoms, 80 k-points, spin-polarised, 2 steps): 24 min on 16 vCPUs (Intel Xeon).", "PBEsol+U relaxation (24 atoms, 80 k-points, spin-polarised, 9 steps): 62 min on 32 vCPUs (Intel Xeon).", "PBEsol+U single point with band energies, 3 runs (12 atoms, 468 k-points, spin-polarised): from 78 s (bands at 45 k-points) to 5.0 min (bands at 525 k-points) on 16 vCPUs, summing to 10 min.", "Together these used 77 vCPU-hours."]}}